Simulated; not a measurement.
{"series": "Ions by the loss of Me from SnMe(OH)ₙ, in the gas", "what_changes": "the number of OH ligands, n", "about": "These values are gathered from the members' own records, and the series may have further members that aren't given here. A pair of members is compared in the methods that have both. The methods disagree on it if two put it in opposite orders, each by more than any stated margin, and it's otherwise too close to tell if one is within that margin. Signs are counted likewise. A percentage is null where the mean size is within the margin. Agreement between methods doesn't show that they're right.", "quantities": [{"quantity": "the threshold at 0 K of dissociative attachment, with the electron on what is lost, in eV", "methods_and_checks": ["A threshold is the least energy that an electron has to bring for the parts at rest, with no barrier or resonance calculated, and a negative one means that the step gives out energy. Single points in PySCF, in a triple-zeta basis with diffuse functions (quadruple zeta for CCSD(T)), on ωB97X-D3(BJ) structures, with a shared spin–orbit shift and, unless the value is vertical, zero-point energy. A member may never have been made. Each ion has the lowest form that any start reached. Other isomers weren't searched for, and may lie lower. Thresholds of attachment aren't checked against measurements."], "members": [{"member": "e⁻ + SnMe → Sn + CH3⁻", "note": "One determinant may give only part of the spin–orbit lowering of the free Sn, so thresholds that produce it may be too high.", "ωB97M-V": 2.21, "PBE0-D3(BJ)": 2.3, "r²SCAN-D4": 2.24, "B2GP-PLYP-D3(BJ)": 2.26, "CCSD(T)": 2.16}, {"member": "e⁻ + SnMe(OH) → Sn(OH) + CH3⁻", "ωB97M-V": 2.41, "PBE0-D3(BJ)": 2.48, "r²SCAN-D4": 2.4, "B2GP-PLYP-D3(BJ)": 2.46, "CCSD(T)": 2.42}, {"member": "e⁻ + SnMe(OH)2 → Sn(OH)2 + CH3⁻", "ωB97M-V": 0.74, "PBE0-D3(BJ)": 0.9, "r²SCAN-D4": 0.87, "B2GP-PLYP-D3(BJ)": 0.73, "CCSD(T)": 0.68}, {"member": "e⁻ + SnMe(OH)3 → Sn(OH)3 + CH3⁻", "ωB97M-V": 2.89, "PBE0-D3(BJ)": 2.9, "r²SCAN-D4": 2.73, "B2GP-PLYP-D3(BJ)": 2.93, "CCSD(T)": 2.94}], "agreement": {"margin": 0.05, "all methods": {"on_each_member's_sign": {"agree": 4, "disagree": 0}, "on_each_pair's_order": {"agree": 6, "disagree": 0}}, "PBE0-D3(BJ) against ωB97M-V": {"on_each_member's_sign": {"agree": 4, "disagree": 0}, "on_each_pair's_order": {"agree": 6, "disagree": 0}, "mean_difference": 0.0825, "mean_absolute_difference_as_percent_of_the_mean_size": 4.0, "mean_absolute_difference_in_changes_between_members_as_percent_of_their_mean_size": 7.1}, "r²SCAN-D4 against ωB97M-V": {"on_each_member's_sign": {"agree": 4, "disagree": 0}, "on_each_pair's_order": {"agree": 6, "disagree": 0}, "mean_difference": -0.0025, "mean_absolute_difference_as_percent_of_the_mean_size": 4.0, "mean_absolute_difference_in_changes_between_members_as_percent_of_their_mean_size": 13.7}, "B2GP-PLYP-D3(BJ) against ωB97M-V": {"on_each_member's_sign": {"agree": 4, "disagree": 0}, "on_each_pair's_order": {"agree": 6, "disagree": 0}, "mean_difference": 0.0325, "mean_absolute_difference_as_percent_of_the_mean_size": 1.8, "mean_absolute_difference_in_changes_between_members_as_percent_of_their_mean_size": 2.9}, "CCSD(T) against ωB97M-V": {"on_each_member's_sign": {"agree": 4, "disagree": 0}, "on_each_pair's_order": {"agree": 6, "disagree": 0}, "mean_difference": -0.0125, "mean_absolute_difference_as_percent_of_the_mean_size": 2.1, "mean_absolute_difference_in_changes_between_members_as_percent_of_their_mean_size": 5.9}}}, {"quantity": "the threshold at 0 K of dissociative ionisation, in eV", "methods_and_checks": ["A threshold is the least energy that an electron has to bring for the parts at rest, with no barrier or resonance calculated, and a negative one means that the step gives out energy. Single points in PySCF, in a triple-zeta basis with diffuse functions (quadruple zeta for CCSD(T)), on ωB97X-D3(BJ) structures, with a shared spin–orbit shift and, unless the value is vertical, zero-point energy. A member may never have been made. Each ion has the lowest form that any start reached. Other isomers weren't searched for, and may lie lower. The check that follows covers only the members that are marked as within it. On 16 measured thresholds of dissociative ionisation (of halomethanes, three hydrides and three carbonyls), ωB97M-V is off by a mean of 0.25 eV (2.1%), which passes the limit of 3% that was set beforehand, as do its trends."], "members": [{"member": "e⁻ + SnMe → Sn⁺ + CH3 + 2 e⁻", "ωB97M-V": 9.3, "PBE0-D3(BJ)": 9.38, "r²SCAN-D4": 9.36, "B2GP-PLYP-D3(BJ)": 9.27, "CCSD(T)": 9.35}, {"member": "e⁻ + SnMe(OH) → Sn(OH)⁺ + CH3 + 2 e⁻", "ωB97M-V": 9.15, "PBE0-D3(BJ)": 9.15, "r²SCAN-D4": 9.07, "B2GP-PLYP-D3(BJ)": 9.08, "CCSD(T)": 9.19}, {"member": "e⁻ + SnMe(OH)2 → Sn(OH)2⁺ + CH3 + 2 e⁻", "ωB97M-V": 10.26, "PBE0-D3(BJ)": 10.16, "r²SCAN-D4": 10.01, "B2GP-PLYP-D3(BJ)": 10.18, "CCSD(T)": 10.3}, {"member": "e⁻ + SnMe(OH)3 → Sn(OH)3⁺ + CH3 + 2 e⁻", "ωB97M-V": 11.01, "PBE0-D3(BJ)": 10.89, "r²SCAN-D4": 10.75, "B2GP-PLYP-D3(BJ)": 10.93, "CCSD(T)": 11.02}], "agreement": {"margin": 0.05, "all methods": {"on_each_member's_sign": {"agree": 4, "disagree": 0}, "on_each_pair's_order": {"agree": 6, "disagree": 0}}, "PBE0-D3(BJ) against ωB97M-V": {"on_each_member's_sign": {"agree": 4, "disagree": 0}, "on_each_pair's_order": {"agree": 6, "disagree": 0}, "mean_difference": -0.035, "mean_absolute_difference_as_percent_of_the_mean_size": 0.8, "mean_absolute_difference_in_changes_between_members_as_percent_of_their_mean_size": 10.7}, "r²SCAN-D4 against ωB97M-V": {"on_each_member's_sign": {"agree": 4, "disagree": 0}, "on_each_pair's_order": {"agree": 6, "disagree": 0}, "mean_difference": -0.133, "mean_absolute_difference_as_percent_of_the_mean_size": 1.6, "mean_absolute_difference_in_changes_between_members_as_percent_of_their_mean_size": 17.3}, "B2GP-PLYP-D3(BJ) against ωB97M-V": {"on_each_member's_sign": {"agree": 4, "disagree": 0}, "on_each_pair's_order": {"agree": 6, "disagree": 0}, "mean_difference": -0.065, "mean_absolute_difference_as_percent_of_the_mean_size": 0.7, "mean_absolute_difference_in_changes_between_members_as_percent_of_their_mean_size": 2.4}, "CCSD(T) against ωB97M-V": {"on_each_member's_sign": {"agree": 4, "disagree": 0}, "on_each_pair's_order": {"agree": 6, "disagree": 0}, "mean_difference": 0.035, "mean_absolute_difference_as_percent_of_the_mean_size": 0.4, "mean_absolute_difference_in_changes_between_members_as_percent_of_their_mean_size": 1.8}}}, {"quantity": "the threshold at 0 K of dissociative attachment, with the electron on what remains, in eV", "methods_and_checks": ["A threshold is the least energy that an electron has to bring for the parts at rest, with no barrier or resonance calculated, and a negative one means that the step gives out energy. Single points in PySCF, in a triple-zeta basis with diffuse functions (quadruple zeta for CCSD(T)), on ωB97X-D3(BJ) structures, with a shared spin–orbit shift and, unless the value is vertical, zero-point energy. A member may never have been made. Each ion has the lowest form that any start reached. Other isomers weren't searched for, and may lie lower. Thresholds of attachment aren't checked against measurements."], "members": [{"member": "e⁻ + SnMe → Sn⁻ + CH3", "ωB97M-V": 1.15, "PBE0-D3(BJ)": 0.98, "r²SCAN-D4": 0.75, "B2GP-PLYP-D3(BJ)": 1.09, "CCSD(T)": 0.98}, {"member": "e⁻ + SnMe(OH) → Sn(OH)⁻ + CH3", "ωB97M-V": 1.67, "PBE0-D3(BJ)": 1.51, "r²SCAN-D4": 1.31, "B2GP-PLYP-D3(BJ)": 1.63, "CCSD(T)": 1.6}, {"member": "e⁻ + SnMe(OH)2 → Sn(OH)2⁻ + CH3", "ωB97M-V": 0.28, "PBE0-D3(BJ)": 0.26, "r²SCAN-D4": 0.14, "B2GP-PLYP-D3(BJ)": 0.2, "CCSD(T)": 0.21}, {"member": "e⁻ + SnMe(OH)3 → Sn(OH)3⁻ + CH3", "ωB97M-V": -0.06, "PBE0-D3(BJ)": -0.04, "r²SCAN-D4": -0.24, "B2GP-PLYP-D3(BJ)": -0.14, "CCSD(T)": -0.06}], "agreement": {"margin": 0.05, "all methods": {"on_each_member's_sign": {"agree": 3, "disagree": 0, "too_close_to_tell": 1}, "on_each_pair's_order": {"agree": 6, "disagree": 0}}, "PBE0-D3(BJ) against ωB97M-V": {"on_each_member's_sign": {"agree": 3, "disagree": 0, "too_close_to_tell": 1}, "on_each_pair's_order": {"agree": 6, "disagree": 0}, "mean_difference": -0.0825, "mean_absolute_difference_as_percent_of_the_mean_size": 11.7, "mean_absolute_difference_in_changes_between_members_as_percent_of_their_mean_size": 11.7}, "r²SCAN-D4 against ωB97M-V": {"on_each_member's_sign": {"agree": 4, "disagree": 0}, "on_each_pair's_order": {"agree": 6, "disagree": 0}, "mean_difference": -0.27, "mean_absolute_difference_as_percent_of_the_mean_size": 34.2, "mean_absolute_difference_in_changes_between_members_as_percent_of_their_mean_size": 15.8}, "B2GP-PLYP-D3(BJ) against ωB97M-V": {"on_each_member's_sign": {"agree": 4, "disagree": 0}, "on_each_pair's_order": {"agree": 6, "disagree": 0}, "mean_difference": -0.065, "mean_absolute_difference_as_percent_of_the_mean_size": 8.2, "mean_absolute_difference_in_changes_between_members_as_percent_of_their_mean_size": 2.3}, "CCSD(T) against ωB97M-V": {"on_each_member's_sign": {"agree": 4, "disagree": 0}, "on_each_pair's_order": {"agree": 6, "disagree": 0}, "mean_difference": -0.0775, "mean_absolute_difference_as_percent_of_the_mean_size": 9.8, "mean_absolute_difference_in_changes_between_members_as_percent_of_their_mean_size": 8.4}}}]}